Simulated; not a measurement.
{"molecule": "GeMe3F", "what": "The cross section and rate for the ionisation of fluorotrimethylgermane by electrons, with its polarisability, in the gas", "formula": "C3H9FGe", "ligands": {"Me": "methyl"}, "about": "Each species is calculated as one molecule in vacuum, in its lowest form found. Molecules are chosen to fill series, and some have never been made.", "series": ["The ions of MMe3F, in the gas", "The ions of GeFX3, in the gas", "The ions of GeMe3X, in the gas", "The ions of GeMeₙF, in the gas", "The ions of GeMe₄₋ₙFₙ, in the gas"], "method": {"structure": "The lowest form found of the neutral, a singlet, from starts that the learned potential OrbMol-v2 proposed. It was relaxed in ωB97X-D3(BJ), in PySCF.", "cross_section": "The binary-encounter-Bethe (BEB) model of Kim and Rudd (Phys. Rev. A 50, 3954), a formula with no fitted constant, on the binding and kinetic energies of Hartree–Fock orbitals from PySCF 2.15.1. Those are in def2-TZVP. The level with the largest share (96%) of the orbital that ωB97X-D3(BJ)'s ion lacks is moved to ωB97M-V's vertical ionisation energy, as is any that lies above that, and the others keep Hartree–Fock's energies, which are often too deep. The rates depend strongly on those levels, so they're rougher than the peak. It's the total over all the ions that a collision gives, but leaves out excitation followed by autoionisation. Orbitals of like energies are listed together. Atoms beyond Ne have that basis uncontracted, and SBKJC core potentials, after Huo and Kim (Chem. Phys. Lett. 319, 576). Ionisation from those cores is left out.", "on_G₀W₀'s_levels": "The same sum, on ωB97X-D3(BJ)'s orbitals in that basis, with their binding energies from PySCF's G₀W₀ (density-fitted, by analytic continuation), and with no level moved. Each estimates a band of the photoelectron spectrum, without spin–orbit coupling, though beyond about 20 eV a real band often breaks up into satellites. Levels that DFT puts deeper than 40 eV only keep DFT's energies, and are marked so. A level's make-up is Löwdin's, in the free atoms' orbitals.", "dipole_and_polarisability": "ωB97M-V without its VV10 term, in PySCF, with all electrons in x2c-TZVPPall and diffuse functions. The polarisability is the electronic part alone, from the dipole in small static fields."}, "checks_against_measurements": ["On 13 measured peak cross sections of main-group molecules (etchants, CO2 and halides of Si, Ga, Ge and Sn), BEB on Hartree–Fock's levels is off by a mean of 1.54 Å² (20.6%), and it misses the limits that were set beforehand (20% in values, 50% in their differences, and 85% of those with the right sign). Its mean signed error is -9.8%, and its largest is 3.71 Å². Its differences between related molecules are 38% off, and 10 of the 11 that are clearly not zero have the right sign. On those 13, BEB on G₀W₀'s levels is off by 22.7%, and misses the limits too. On 7 more (alcohols, oxides of nitrogen and C2H2), which are too few to judge, the two are off by 12.5% and 20.6%, or 16.1% and 19.5% with a rough value for SiMe4.", "The rates, and the cross sections away from the peak, aren't checked.", "On 240 measured photoelectron bands up to 20 eV, of 50 small closed-shell molecules with no metal (matched in order), G₀W₀ is off by a mean of 0.24 eV (1.6%) and at most 1.0 eV, which passes the limit of 3% that was set beforehand. On 58 measured first bands of closed shells, many with heavy atoms, G₀W₀ is off by a mean of 0.15 eV (1.3%) and at most 0.5 eV, which passes the limit of 3% that was set beforehand. Radicals' aren't checked.", "On 16 measured polarisabilities (of hydrides, halides, three metallocenes and OsO4), ωB97M-V is off by a mean of 0.31 Å³ (3.6%), which passes the limit of 6% that was set beforehand, as do its trends. It had no case like this one, so this counts as unchecked."], "vertical_ionisation_energy_eV": {"ωB97M-V": 10.61, "PBE0-D3(BJ)": 10.38, "r²SCAN-D4": 10.16, "B2GP-PLYP-D3(BJ)": 10.62, "CCSD(T)": 10.76}, "Hartree–Fock_orbitals_[binding_eV,kinetic_eV,electrons]": [[11.6, 30.3, 4, "moved to the ionisation energy"], [14.7, 43.7, 2], [14.9, 26.6, 2], [15.0, 31.3, 4], [15.4, 29.0, 4], [16.0, 29.9, 2], [16.4, 69.1, 4], [18.9, 47.5, 2], [25.4, 32.9, 4], [26.5, 29.2, 2], [41.0, 103.1, 2], [305.3, 435.9, 6], [713.6, 1013.4, 2]], "BEB_cross_section_Å²": {"12 eV": 0.332, "15 eV": 1.06, "20 eV": 3.76, "30 eV": 7.96, "50 eV": 11.6, "70 eV": 12.5, "100 eV": 12.3, "200 eV": 9.9, "500 eV": 5.87, "1000 eV": 3.57}, "its_peak": {"eV": 78, "Å²": 12.5}, "BEB_rate_coefficient_for_Maxwellian_electrons_m³_per_s": {"kT = 2 eV": {"value": 1.9e-16, "with_the_methods'_highest_and_lowest_ionisation_energies": [1.8e-16, 2.5e-16]}, "kT = 3 eV": {"value": 1.8e-15, "with_the_methods'_highest_and_lowest_ionisation_energies": [1.7e-15, 2.1e-15]}, "kT = 5 eV": {"value": 1.3e-14, "with_the_methods'_highest_and_lowest_ionisation_energies": [1.3e-14, 1.5e-14]}, "kT = 10 eV": {"value": 7.8e-14, "with_the_methods'_highest_and_lowest_ionisation_energies": [7.7e-14, 8.1e-14]}}, "on_G₀W₀'s_levels": {"G₀W₀_levels_[binding_eV,kinetic_eV,electrons,make-up]": [[11.0, 35.7, 4, "63% C 2p"], [13.6, 55.6, 2, "49% F 2p, 32% C 2p"], [13.8, 66.1, 4, "68% F 2p"], [14.1, 27.3, 2, "59% C 2p, 39% H 1s"], [14.4, 30.1, 4, "55% C 2p, 34% H 1s"], [14.9, 29.9, 6, "52% C 2p, 28% H 1s"], [17.2, 38.3, 2, "31% C 2p, 28% F 2p"], [22.5, 33.8, 4, "52% C 2s, 38% H 1s"], [23.3, 29.5, 2, "48% C 2s, 32% H 1s"], [35.0, 103.2, 2, "88% F 2s"], [279.4, 435.5, 6, "99% C 1s", "DFT's"], [672.0, 1012.9, 2, "100% F 1s", "DFT's"]], "BEB_cross_section_Å²": {"12 eV": 0.205, "15 eV": 1.1, "20 eV": 4.24, "30 eV": 8.85, "50 eV": 12.7, "70 eV": 13.6, "100 eV": 13.4, "200 eV": 10.7, "500 eV": 6.34, "1000 eV": 3.85}, "its_peak": {"eV": 77, "Å²": 13.7}, "BEB_rate_coefficient_for_Maxwellian_electrons_m³_per_s": {"kT = 2 eV": 1.8e-16, "kT = 3 eV": 1.8e-15, "kT = 5 eV": 1.4e-14, "kT = 10 eV": 8.6e-14}, "agreement": "Its first level, at 10.96 eV, is 3% above ωB97M-V's vertical ionisation energy without its spin–orbit shift. Its peak is 9% above that on Hartree–Fock's levels, and its rate at kT = 3 eV is 3% above theirs."}, "in_ωB97M-V": {"dipole_moment_D": 2.7, "mean_polarisability_Å³": 10.2}, "atoms_in_ωB97X-D3(BJ)_Å": "Ge 0.000 0.000 0.000; C -1.053 -1.544 0.517; H -1.435 -2.064 -0.374; H -1.909 -1.233 1.134; H -0.439 -2.248 1.097; C -1.043 1.374 -0.886; H -1.899 1.666 -0.261; H -0.424 2.263 -1.072; H -1.424 1.004 -1.851; C 1.620 -0.466 -0.957; H 2.226 0.433 -1.144; H 1.375 -0.930 -1.925; H 2.219 -1.178 -0.370; F 0.543 0.726 1.512", "run_times": ["ωB97X-D3(BJ) relaxations of a neutral species, with its vibrations, and its single points in four functionals and with spin–orbit coupling, and its ions at that structure, its Hartree–Fock orbitals and its dipole in small fields, in PySCF (14 atoms): 463 s on 4 vCPUs (AMD EPYC).", "ωB97X-D3(BJ) single points of a neutral and its cation, with the neutral's Hartree–Fock orbitals and G0W0 levels, in PySCF (14 atoms): 63 s on 4 vCPUs (AMD EPYC)."]}